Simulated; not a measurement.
{"formula": "Ba4Au2In", "space_group": "Cmmm", "property": "optical response and colour of a metal", "method": {"name": "r²SCAN", "program": "dft", "known_error": "In our tests on 21 metals, its reflectance near 633 nm missed the measured one by 4 percentage points in the median, but by 19 to 28 in copper, TiN and AuAl₂, and in an earlier test by 38 in VN."}, "notes": ["The spectrum is that of independent particles, without local fields or spin–orbit coupling. The free electrons' damping isn't calculated, but taken as 0.1 eV. The transitions between bands are smeared by 0.1 eV, and their lifetimes, which would smooth peaks and dips, are left out.", "A reflectance is a flat surface's at normal incidence, and the colour is that of its mirror reflection in daylight. They and ε are means over polarisations. The film is free-standing and has that mean ε, and the sunlight is AM1.5G. The sphere is far smaller than the wavelength, and a value for a range is a mean over photon energy.", "r²SCAN puts the filled d bands of Au too high, so any transitions from them begin too low, in a true metal by some tenths of an eV.", "The lowest plasmon is taken as the first energy at which ε₁ rises through zero with an ε₂ under 2, or under 5 if that zero is sharp. The strongest peak of energy loss can lie far higher. Over 8 eV ε₁ often grazes zero, so the plasmon can be many eV wide, and another zero could have counted. Its energy hasn't been tested against measurement."], "values": {"unscreened_plasma_energy_of_free_electrons_eV": 2.84, "least_unscreened_plasma_energy_over_polarisations_eV": 2.5, "polarisation_of_plasmon_and_onset": "along a", "lowest_plasmon_eV": 8.64, "interband_onset_eV": null, "reflectance_percent": {"450 nm": 37, "550 nm": 40, "633 nm": 52, "650 nm": 55}, "permittivity_at_633_nm": {"ε1": -4.1, "ε2": 6.5}, "interband_ε2": {"0.5 eV": 35, "0.75 eV": 29, "1 eV": 25, "1.25 eV": 21, "1.5 eV": 15, "2 eV": 6.2, "3 eV": 4.5, "5 eV": 3.9}, "plasmonic_quality_−ε1/ε2_at_633_nm": 0.63, "colour_CIELAB": {"L*": 71, "a*": 5, "b*": 7, "C*": 9}, "sunlight_absorbed_by_an_opaque_piece_percent": 47, "daylight_through_a_10_nm_film_percent": 52, "width_of_hyperbolic_range_eV": 0.0, "absorption_of_a_small_sphere_in_water_um2_per_um3": {"400 to 700 nm": 35, "700 to 1350 nm": 8.8}, "mean_interband_ε2_from_800_to_2500_nm": 25}, "structure": {"cell": {"a": 8.247, "b": 11.49, "c": 5.696}, "sites": [["Ba", "4e", 0.25, 0.25, 0], ["Ba", "4h", 0.2541, 0, 0.5], ["Au", "4j", 0, 0.249, 0.5], ["In", "2a", 0, 0, 0]], "relaxed_in": "r²SCAN", "starting_structure": "a calculated one from the Alexandria database"}, "ground_state": {"method": "r²SCAN", "program": "dft", "energy_above_hull_meV_per_atom": 60, "magnetic_order": "none"}, "notes_on_the_results": {"notes": ["The free electrons' plasma energy is 2.84 eV (3.2 along a, 2.5 along b and 2.8 along c). The plasmon is given for light polarised along a, where the crystal conducts best. That polarisation's ε₁ first rises through zero at 1.98 eV, but with an ε₂ of 6.1 that is too damped to count as a plasmon. The lowest zero that is sharp, or has little loss, is the plasmon at 8.64 eV.", "Up to 8 eV, the mean ε₂ of the transitions between bands has a local peak of 7.3 at 4.1 eV. For light polarised along a, the ε₂ of the transitions between bands is already over 1 at 0.3 eV, the lowest energy that is looked at, so no onset is given. A clear window, in which it stays under 1 just above the plasmon, is looked for only where the plasmon lies under 5 eV.", "At 633 nm, by axis, ε is −0.31 + 6.0i along a, −7.1 + 7.8i along b and −5.0 + 5.9i along c. Depending on the polarisation, it reflects 35% along a, 63% along b and 58% along c, a contrast of 28 points.", "Between 0.5 and 5 eV, a small sphere of it in water absorbs with its most prominent peak at 2.85 eV, where its cross-section for each volume is 46 μm² per μm³ and ε is −1.3 + 4.3i for the polarisation that absorbs most. By 5 eV that cross-section has risen further, to 103. The sphere's plasmon needs ε₁ near −3.5 and a small ε₂.", "From 2.70 eV to 3.06 eV, ε₁ is negative for one polarisation and positive for another, and that is the widest of several such stretches. But to count as hyperbolic it has to be larger in size than ε₂ in both, and no such range is 0.05 eV wide. Within that stretch it comes nearest at 2.97 eV, where ε is 0.62 + 4.3i along a, −0.62 + 4.0i along b and −0.06 + 5.3i along c."]}, "run_times": {"this_property": ["r²SCAN single point with independent-particle optics (7 atoms, 216 k-points, 138 bands, k·p interpolation between the k-points): 2.7 min on 4 vCPUs (Intel Xeon)."]}}